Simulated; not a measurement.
{"formula": "Y4SbTe2S", "space_group": "P2/m", "property": "orbital make-up of the electronic states", "method": {"name": "r²SCAN+rVV10, with Löwdin's projections of the states", "program": "our DFT code", "known_error": "In our tests on 61 crystals, our DFT code and VASP agreed within 0.05 eV on a centre and 1 point on a share nine times in ten, but another choice of orbitals often changes a share by 10 to 60% of itself, and typically moves a centre by 0.1 eV, or by 0.3 for an early metal's d and 0.7 for a metal's p."}, "notes": ["Our DFT code projects the states on free atoms' orbitals, made orthogonal by Löwdin's method, and our own script averages over energy, so counts and shares are approximate.", "A shell's centre is the mean energy of the middle 80% of its filled states, over all its element's atoms, and its marks are the means around their 10% and 90% points. Its count includes its share of the bonds, so a formally empty shell has one too.", "Energies are from the Fermi level, and states are counted down to −17 eV. A shell may have gaps between its marks, so its centre is a mean and needn't be a level. Weight in a distant band can pull a mark far out, and the centre too.", "Densities of states are of both spins, and are converged to about 5%, except beside narrow peaks and in dips. Those at the Fermi level are averaged over about 0.1 eV, so beside a steep edge they take in its tail.", "The rest of the states lies in shells that aren't named, such as most elements' outer s, or in no orbital, as between the atoms. Most metals' empty p shells aren't projected on, so their neighbours' counts and shares take in part of that weight.", "The d shell of Y is wide enough to take in part of the neighbours' states, so its weight in the filled states and at the Fermi level can be too high.", "These states are calculated without spin–orbit coupling, which would split Sb 5p and Te 5p."], "values": {"filled_shells": {"Y 4d": {"electrons_per_atom": 2.2, "centre_eV": -3.35, "lower_mark_eV": null, "upper_mark_eV": -0.4}, "Sb 5s": {"electrons_per_atom": 1.4, "centre_eV": -10.11, "lower_mark_eV": -10.3, "upper_mark_eV": -9.3}, "Sb 5p": {"electrons_per_atom": 3.8, "centre_eV": -3.14, "lower_mark_eV": -4.7, "upper_mark_eV": -2.2}, "Te 5s": {"electrons_per_atom": 1.6, "centre_eV": -12.54, "lower_mark_eV": -13.1, "upper_mark_eV": -11.9}, "Te 5p": {"electrons_per_atom": 4.6, "centre_eV": -4.17, "lower_mark_eV": -5.5, "upper_mark_eV": -2.7}, "S 3p": {"electrons_per_atom": 4.6, "centre_eV": -5.52, "lower_mark_eV": -6.1, "upper_mark_eV": -4.4}}, "states_at_the_fermi_level_per_eV_per_atom": 0.41, "mean_states_per_eV_per_atom_in_ranges_from_the_fermi_level": {"−1.5 to 0 eV": 0.25, "−0.3 to 0 eV": 0.34, "0 to 0.3 eV": 0.41, "0 to 1.5 eV": 0.62}, "shares_at_the_fermi_level_percent": {"Y 4d": 83, "Te 5p": 6, "Sb 5p": 2, "S 3p": 1, "the rest": 7}, "states_at_the_fermi_level_per_eV_per_atom_of_its_element": {"Y 4d": 0.69, "Sb 5s": 0.006, "Sb 5p": 0.079, "Te 5s": 0.005, "Te 5p": 0.092, "S 3p": 0.039}}, "structure": {"cell": {"a": 7.328, "b": 4.207, "c": 7.446, "beta": 109.01}, "sites": [["Y", "2m", 0.2795, 0, 0.7847], ["Y", "2n", 0.2626, 0.5, 0.2254], ["Sb", "1a", 0, 0, 0], ["Te", "1f", 0, 0.5, 0.5], ["Te", "1g", 0.5, 0, 0.5], ["S", "1e", 0.5, 0.5, 0]], "relaxed_in": "r²SCAN+rVV10", "starting_structure": "a calculated one from the Alexandria database"}, "ground_state": {"method": "r²SCAN+rVV10", "program": "our DFT code", "energy_above_hull_meV_per_atom": 55, "magnetic_order": "none"}, "notes_on_the_results": {"notes": ["Part of Y 4d lies far down, among the s bands, which pull its lower mark down to −9.1 eV, so that isn't given as a value.", "Within 1.5 eV of the Fermi level the density of states, per eV and atom and averaged over about 0.1 eV, is highest (0.98) at +1.40 eV. Within 1.5 eV of the Fermi level it is lowest (0.033) at the lower end of that range."]}, "run_times": {"this_property": ["Our DFT code, r²SCAN+rVV10 single point with density of states (8 atoms, 225 k-points, 1,600-point k-mesh for the density of states): 36 s on 16 vCPUs (AMD EPYC)."]}}